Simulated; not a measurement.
{"material": "P-6m2 MoP(0001) on P6₃/mmc Ti₃Al(0001)", "family": "joints between two conductors", "design": {"substrate": "Ti3Al", "film": "MoP", "fit": 1}, "method": "One abrupt interface between two stoichiometric slabs in vacuum, at 0 K, with the film strained to the substrate. Indices are on the axes of each space group's standard setting. Each crystal was relaxed beforehand in r²SCAN+rVV10 in VASP. The learned potential PET-MAD ranked its faces and endings, and with D3 chose the arrangement, and but for magnetic metals and some other magnets set the film's thinning and inner displacements and each slab's far face, which DFT holds as they are. r²SCAN+rVV10 in our DFT code (PAW, 480 eV, dipole correction) relaxed up to 6 Å on each side of the interface, and the same atoms of each slab alone, for up to three pairs of endings. The values are those of the pair with the highest work of separation less the cost of its two cuts, which is the potential's less what the bare slabs gain in DFT.", "check_against_measurements": {"summary": "The works were compared with published values for 30 pairs. The 6 pairs of solid elements, whose values rest on estimated surface energies, were 0.27 J/m² off (root mean square), but the 24 of a metal on a carbide, nitride or boride, mostly measured as liquid drops and then raised by 28% (the median by which the solid metals' calculated surface energies exceed their liquids' measured surface tensions), were 1.3 J/m² too high on average, and their differences hardly beat predicting none (1.15 against 1.26 J/m²). The work functions of 41 faces, nearly all of elements, were 0.31 eV off, and 0.11 eV too low on average. Works between other compounds, and the distance, are unchecked. About a fifth of the library was added after this comparison: most of its magnets, ordered alloys and semimetals, every crystal of over 24 atoms, and those with Pr, Nd or a noble gas.", "properties": {"work of separation": {"bar": "missed, with an error in a change of 1.18 J/m², against a bar of 0.45 and 1.44 for predicting no change", "least_change_taken_as_resolved": "1.45 J/m²"}, "contact potential": {"bar": "missed, with an error in a change of 0.41 eV, against a bar of 0.30 and 0.82 for predicting no change", "least_change_taken_as_resolved": "0.45 eV"}}}, "warnings": ["Nothing tests how far the two crystals would react in time, or whether this interface could be grown. Other faces, endings or oxygen contents can give very different values."], "substrate": {"formula": "Ti3Al", "space_group": "P6_3/mmc", "lattice_lengths_A": [5.74, 5.74, 4.624], "face": "(0001)", "cells_in_the_ending": 1, "outer_planes_before_relaxing": "Ti₃Al, Ti₃Al at 2.3 Å", "on_the_relaxed_bare_face": "each element's outermost atom lies at a depth of 0.0 Å for Al and 0.1 Å for Ti", "bare_work_function_eV": 4.36}, "film": {"formula": "MoP", "space_group": "P-6m2", "lattice_lengths_A": [3.229, 3.229, 3.18], "face": "(0001)", "cells_in_the_ending": 1, "outer_planes_before_relaxing": "Mo, P at 1.6 Å", "on_the_relaxed_bare_face": "each element's outermost atom lies at a depth of 0.0 Å for Mo and 1.4 Å for P", "note": "The lattice lengths are the unstrained crystal's, and the bare levels the strained film's.", "bare_work_function_eV": 4.17}, "fit": "3 cells of MoP(0001) on 1 of Ti₃Al(0001), with [1-100] along [11-20], in 28.5 Å² and 44 atoms; the film is strained by +2.6% and +2.6% in the plane and −1.5% along its normal", "values": {"work_of_separation_J_per_m2": 5.12, "shortest_distance_across_A": 2.49, "contact_potential_eV": -0.19}, "standard_errors": {}, "definitions": {"work_of_separation_J_per_m2": "The energy to part the interface into two relaxed slabs, with the film still strained.", "shortest_distance_across_A": "The shortest distance between an atom of the substrate and one of the film.", "contact_potential_eV": "The film's work function less the substrate's, on the bare faces that join."}, "search": ["the learned potential PET-MAD, with D3's dispersion, relaxed 32 placings of 2 pairs of endings, and has a work of separation of 5.39 J/m² for this one", "Ti₃Al ends, before relaxing and in one cell of its face, in Ti₃Al, Ti₃Al at 2.3 Å", "MoP ends, before relaxing and in one cell of its face, in Mo, P at 1.6 Å"], "other_endings": ["in the same DFT with MoP ending in P, Mo at 1.6 Å, which ranks 0.71 J/m² behind: contact potential +1.21 eV and work of separation 4.42 J/m², with a bare work function of 5.57 eV for MoP and P–Al nearest across (its joined cell's furthest atom, of Al, moved 0.27 Å)"], "bonding": "shortest distance across 2.49 Å (Mo–Ti, the film's atom first); contacts within 1.17 times their covalent radii and 0.7 Å of both atoms' shortest: Mo–Ti 14.0 per nm² at 2.49–3.16 Å, Mo–Al 10.5 per nm² at 2.75–2.77 Å", "structure": {"cell_A": [[5.74, 0.0, 0.0], [-2.87, 4.971, 0.0], [0.0, 0.0, 35.84]], "symbols": "Ti Ti Ti Al Ti Ti Ti Al Ti Ti Ti Al Ti Ti Ti Al Ti Ti Ti Al P Mo P Mo P Mo P Mo P Mo P Mo P Mo P Mo P Mo P Mo P Mo P Mo", "substrate_atoms": 20, "positions_from_the_learned_potential_A": [[1.52, 0.87, 6.85], [2.87, 3.21, 6.85], [4.21, 0.88, 6.84], [-0.0, 3.31, 6.74], [1.42, 4.13, 9.07], [0.0, 1.68, 9.07], [-1.41, 4.13, 9.07], [2.87, 1.66, 9.13], [1.46, 0.85, 11.41], [2.87, 3.28, 11.41], [4.28, 0.85, 11.41], [-0.0, 3.31, 11.41], [1.41, 4.12, 13.7], [-0.0, 1.7, 13.71], [-1.4, 4.13, 13.7], [2.87, 1.66, 13.7], [1.38, 0.96, 15.99], [3.0, 3.29, 16.0], [4.23, 0.72, 15.99], [-0.01, 3.32, 16.13], [3.8, 3.31, 29.1], [-0.99, 4.97, 27.56], [3.8, 3.32, 25.99], [1.88, 0.0, 24.42], [3.79, 3.32, 22.85], [1.89, 0.0, 21.3], [3.75, 3.32, 19.68], [-0.93, 4.9, 18.19], [0.92, 4.97, 29.1], [4.75, 1.66, 27.56], [3.8, 0.0, 25.99], [4.75, 1.66, 24.42], [3.8, 0.01, 22.85], [4.75, 1.66, 21.3], [3.82, 0.04, 19.68], [-0.95, 1.75, 18.19], [0.92, 1.65, 29.1], [1.88, 3.31, 27.56], [0.93, 1.66, 25.99], [1.88, 3.32, 24.42], [0.93, 1.66, 22.85], [1.88, 3.32, 21.3], [0.95, 1.62, 19.68], [1.8, 3.31, 18.2]], "relaxed_positions_A": [[1.52, 0.87, 6.85], [2.87, 3.21, 6.85], [4.21, 0.88, 6.84], [-0.0, 3.31, 6.74], [1.42, 4.13, 9.07], [0.0, 1.68, 9.07], [-1.41, 4.13, 9.07], [2.87, 1.66, 9.13], [1.46, 0.85, 11.41], [2.87, 3.28, 11.41], [4.28, 0.85, 11.41], [0.0, 3.31, 11.41], [1.41, 4.11, 13.69], [-0.01, 1.69, 13.68], [-1.4, 4.13, 13.68], [2.87, 1.65, 13.72], [1.37, 0.97, 16.02], [3.02, 3.27, 16.03], [4.21, 0.69, 16.03], [-0.01, 3.31, 16.11], [3.8, 3.32, 29.1], [-0.99, 4.98, 27.57], [3.8, 3.33, 25.99], [1.88, 0.01, 24.43], [3.8, 3.33, 22.87], [1.89, 0.01, 21.31], [3.76, 3.33, 19.72], [-0.9, 4.9, 18.19], [0.93, 4.98, 29.1], [4.75, 1.67, 27.57], [3.8, 0.01, 25.99], [4.75, 1.67, 24.43], [3.8, 0.02, 22.87], [4.76, 1.68, 21.31], [3.82, 0.05, 19.73], [-0.95, 1.78, 18.2], [0.93, 1.66, 29.1], [1.88, 3.32, 27.57], [0.93, 1.67, 25.99], [1.88, 3.33, 24.43], [0.93, 1.67, 22.87], [1.88, 3.33, 21.31], [0.95, 1.63, 19.72], [1.78, 3.32, 18.2]], "largest_force_eV_per_A": 0.021}, "run_times": ["structure search with the learned potential PET-MAD and D3 (44 atoms): 70 s on 16 vCPUs (AMD EPYC).", "r²SCAN+rVV10 relaxation of a slab in our DFT code, 5 runs (20 to 44 atoms): 37 to 101 s each on 16 vCPUs (AMD EPYC).", "r²SCAN+rVV10 single point of a slab in our DFT code, 5 runs (20 to 44 atoms): 19 to 143 s each on 16 vCPUs (AMD EPYC, Intel Xeon)."]}